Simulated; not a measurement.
{"formula": "Ti2VPd8", "space_group": "C2/m", "property": "Bader charges", "method": {"name": "r²SCAN, with Bader's analysis of the density", "program": "our DFT code", "known_error": "In our tests on over 100 crystals, our DFT code's and VASP's mean charges of an element differed by 0.01 e in the median, and by about 0.3 e at most, in perchlorates, where our DFT code's match a calculation with all the electrons."}, "notes": ["Sites are numbered by element in the order of the structure's list, and are given only where an element's atoms differ by 0.05 e or more.", "A Bader charge is not an oxidation state: in a salt it's usually smaller, and in an alloy it also counts how the atoms share the space.", "Our own script averages the atoms' charges, and gives any maximum of the density on a bond between two like atoms of a non-metal or metalloid to those atoms.", "Electrons between the atoms, as in an electride, count as an atom's unless the density has a maximum there.", "The remaining notes are on the crystal's structure and ground state.", "r²SCAN can give a metal moments that are too large, or that the real one lacks, and can choose the wrong order."], "structure": {"cell": {"a": 13.887, "b": 3.939, "c": 6.339, "beta": 108.66}, "sites": [["Ti", "4i", 0.2811, 0, 0.3377], ["V", "2a", 0, 0, 0], ["Pd", "4i", 0.1014, 0, 0.4523], ["Pd", "4i", 0.178, 0, 0.914], ["Pd", "4i", 0.3547, 0, 0.7998], ["Pd", "4i", 0.4584, 0, 0.2699]], "relaxed_in": "r²SCAN", "starting_structure": "a calculated one from the Alexandria database"}, "values": {"mean_charges_e": {"Ti": 1.56, "V": 1.23, "Pd": -0.54}, "charges_of_unlike_sites_e": {"Pd1": -0.6, "Pd2": -0.54, "Pd3": -0.63, "Pd4": -0.41}, "mean_basin_volumes_Å3": {"Ti": 9.4, "V": 10.6, "Pd": 16.9}}, "ground_state": {"method": "r²SCAN", "program": "our DFT code", "energy_above_hull_meV_per_atom": 82, "magnetic_order": "antiferromagnetic"}, "run_times": {"this_property": ["Our DFT code, r²SCAN single point with Bader charges (22 atoms, 320 k-points, spin-polarised): 6.4 min on 16 vCPUs (Intel Xeon)."]}}